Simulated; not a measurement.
{"formula": "Mo2Ga2C", "space_group": "P6_3/mmc", "property": "dilute substitutional solute", "of": {"solute": "Al"}, "method": {"name": "r²SCAN supercell, relaxed in a fixed cell and corrected for its strain", "program": "dft", "known_error": "In pure non-magnetic metals, plain r²SCAN missed 22 measured heats of solution by 0.13 eV on average and up to 0.5, 32 changes of volume by 0.6 Å³ and up to 3.8, with transition metals' the worst, and 18 bindings with a vacancy by 0.07 eV and up to 0.2, and all three heats at saturation were 0.3 to 0.7 eV too high; no compound was checked."}, "notes": ["One atom of Al took the place of one of Ga or Mo or C in a supercell of 90 atoms that repeats every 9.1 Å, and the atoms were relaxed in the fixed cell. Each of three unlike sites was calculated."], "structure": {"cell": {"a": 3.048, "c": 17.96}, "sites": [["Mo", "4f", "1/3", "2/3", 0.0652], ["Ga", "4f", "1/3", "2/3", 0.6817], ["C", "2a", 0, 0, 0]], "relaxed_in": "r²SCAN", "starting_structure": "a calculated one from the Materials Cloud three-dimensional crystals database, as copied in the data set Massive Atomic Diversity"}, "values": {"replaces": "Ga", "heat_of_solution_from_its_element_eV": -0.15, "chemical_potential_of_the_replaced_atom_for_that_heat_from_its_element_eV": -0.18, "heat_of_solution_at_saturation_eV": 0.29, "change_of_volume_Å3_per_solute_atom": -2.7}, "ground_state": {"method": "r²SCAN", "program": "dft", "energy_above_hull_meV_per_atom": 22, "magnetic_order": "none"}, "notes_on_the_results": {"notes": ["Its heat of solution on Ga is −0.15 eV, counted from fcc Al (space group Fm-3m), so dissolving it gives off heat. By these energies the host lies above a mixture of other phases, and so can't grow in equilibrium. The conditions that those would set stand in for its growth, and of them the one that favours the solute most is taken, with a chemical potential, counted from the element at 0 K, of −0.18 eV for Ga, in equilibrium with solid MoGa₂ from Alexandria and solid Mo₃Ga from the Materials Project. The heat would be 0.94 eV on Mo and 4.41 eV on C, in the growth that favours each. So those differences needn't be site preferences. The Al prefers the site of Ga to that of Mo by 1.13 eV where the host is grown poorest in Ga or C, and the site of Ga to that of Mo by 1.07 eV where it is poorest in Mo. At saturation the heat on Ga is 0.29 eV, with chemical potentials, counted from the elements at 0 K, of −0.44 eV for Al and −0.18 eV for Ga, in equilibrium with solid MoGa₂ from Alexandria, solid Mo₃Al₈ from the Materials Project and solid Mo₃Al from the Materials Project. That heat depends on how stable solid MoGa₂ really is, for which only a predicted structure was used. The higher the heat at saturation, the less dissolves. The host lies 22 meV per atom above its competing phases of other formulas, and is taken as level with them for the chemical potentials, which is a convention: setting them by the host and some of those phases could move a heat by many times that much.", "With the Al on Ga, relaxing moves the nearest atoms: 1 Ga by 0.01 Å outwards; 3 Mo by under 0.01 Å. The Al stays on the site, and as nearest neighbours has 1 Ga at 2.48 Å and 3 Mo at 2.72 Å. By the cell's stress and the host's bulk modulus, each atom of Al would shrink the crystal by 2.7 Å³, or 19% of a mean atom's volume. This state has no moments, and no run started with one on the solute.", "On Mo the Al would change the volume by −2.8 Å³, and has 3 C at 2.12 Å. On C it would change the volume by +10.2 Å³, and has 6 Mo at 2.33 Å.", "No site between the atoms was calculated. Each cell was relaxed again after the Al had been pushed 0.3 Å off its place, so that no symmetry could hold it. That gained no more than 0.02 eV. A lower form may still have been missed. Zero-point motion and the entropy of vibrations are left out."]}, "run_times": {"this_property": ["Choice of a supercell: 2 s on 16 vCPUs (AMD EPYC).", "r²SCAN single point (10 atoms, 1,764 k-points): 27 s on 4 vCPUs (AMD EPYC).", "r²SCAN single point, 2 runs (10 atoms, 1,764 k-points): 32 s each on 4 vCPUs (AMD EPYC).", "r²SCAN single point, 6 runs (90 atoms): from 58 s (18 k-points, spin-polarised) to 3.6 min (196 k-points) on 16 vCPUs (AMD EPYC), summing to 13 min.", "r²SCAN relaxation in a fixed cell, 9 runs (90 atoms, 18 k-points): from 38 s (4 steps) to 3.4 min (6 steps) on 16 vCPUs (AMD EPYC), summing to 14 min.", "Together these used 7.5 vCPU-hours.", "Its runs, timed or not, include those on the perfect crystal, but not any shared ones behind its elements' energies and its competing phases."]}}